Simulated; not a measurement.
{"formula": "Ba4GeI4", "space_group": "C2/m", "property": "effective masses", "method": {"name": "r²SCAN+rVV10 without spin–orbit coupling or phonons, as the bare bands' conductivity masses, averaged over each edge's carriers at 300 K", "program": "The DFT code and BoltzTraP2 26.3.1", "known_error": "In our tests against HSE06 with spin–orbit coupling, r²SCAN's mean masses were 8% off for the electrons of 12 semiconductors and 13% off for the holes of nine, which were mostly too light."}, "notes": ["A carrier's mass is the harmonic mean over directions.", "The distance to the next band is the least at one k-point, among the states within 0.1 eV of the edge.", "Values are capped at 50 mₑ. A heavier mass is only rough, and the interpolation's noise can make it far too light.", "Coordinates of k are in the reciprocal axes of the conventional cell."], "caution": "The crystal's structure or ground state is in some doubt; see the notes after the results.", "values": {"electron_mass_mₑ": 0.48, "electron_masses_by_direction_mₑ": {"along b": 0.32, "at 4° from [10−1]": 0.42, "at 21° from the normal to the ab plane": 1.3}, "electron_density_of_states_mass_mₑ": 0.59, "effective_density_of_conduction_states_at_300_K_per_cm3": 1.1e+19, "conduction_bottom_at": "zone-boundary point k = (1, 0, 0)", "distance_to_the_next_conduction_band_eV": 0.68, "hole_mass_mₑ": 2.0, "hole_masses_by_direction_mₑ": {"along b": 0.67, "at 20° from the normal to the ab plane": "over 50", "at 20° from a": "over 50"}, "hole_density_of_states_mass_mₑ": 4.6, "effective_density_of_valence_states_at_300_K_per_cm3": 2.5e+20, "valence_top_at": "Γ", "distance_to_the_next_valence_band_eV": 0.21}, "structure": {"cell": {"a": 16.605, "b": 4.936, "c": 11.666, "beta": 118.39}, "sites": [["Ba", "4i", 0.1804, 0, 0.2781], ["Ba", "4i", 0.4176, 0, 0.1007], ["Ge", "2a", 0, 0, 0], ["I", "4i", 0.202, 0, 0.8028], ["I", "4i", 0.3916, 0, 0.578]], "relaxed_in": "r²SCAN+rVV10", "starting_structure": "a calculated one from the Alexandria database"}, "ground_state": {"method": "r²SCAN+rVV10", "program": "dft", "energy_above_hull_meV_per_atom": 18, "magnetic_order": "none"}, "notes_on_the_results": {"notes": ["Holes, whose edge lies at Γ: 0.67 mₑ along b, 54 at 20° from the normal to the ab plane and 110 at 20° from a, with a harmonic mean of 1.97. Their density-of-states mass, with all bands and valleys, is 4.58 mₑ. At the edge's own wavevector, the next band lies 0.39 eV lower. Among the states within 0.1 eV of the edge, that vertical distance falls to about 0.21 eV.", "The remaining notes are on the crystal's structure and ground state.", "In r²SCAN+rVV10, a gap as narrow as this crystal's is often half the real one, or less."]}, "run_times": {"this_property": ["r²SCAN+rVV10 single point with band energies, 6 runs (9 atoms, 54 k-points): from 6 s (bands at 43 k-points) to 54 s (bands at 255 k-points) on 16 vCPUs, summing to 3.2 min.", "BoltzTraP2, band interpolation and Boltzmann transport (9 atoms, 5 bands, 737 irreducible k-points): 20 s on 4 vCPUs (AMD EPYC).", "Together these used 53 vCPU-minutes."]}}